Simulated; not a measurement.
{"formula": "KHgPuSe3", "space_group": "Cmcm", "property": "relaxed structure and formation energy", "method": {"name": "r²SCAN+rVV10", "program": "dft", "known_error": "On compounds of Pa to Cm in our tests, with or without rVV10, it missed over 50 measured formation enthalpies by 0.07 to 0.08 eV per atom and 147 volumes by 2.2% on average."}, "notes": ["A learned potential took the relaxation's first steps, and DFT finished it. No distortion of lower symmetry was looked for, except any that an order of spins or orbitals brings, so the crystal may be unstable against one.", "The values with spin–orbit coupling rest on a further run, with no atom moved and the spins started along c. All the others leave it out. With Pa to Cm we haven't tested the coupling's effect on the formation energy against measurement, and it can differ much between functionals and between programs.", "The hull is built from a list of measured and predicted phases of these elements, in the same method. Most of those were relaxed by a learned potential and then loosely by DFT, which in a few left the potential's cell as it was.", "In our tests the cohesive energies of Th to Cm missed by up to 1 eV per atom.", "The density takes Pu's mass number as 244.", "A label such as Se1 counts that element's sites, in the structure's order.", "Our list of phases has no other structure of this formula, so none was compared.", "A partly filled 5f shell has several states in r²SCAN, and a calculation can end in one that is up to 0.1 eV per atom above the lowest, with another gap and another ranking of the magnetic orders.", "The moments on plutonium are the spins alone, without the orbital moment, which opposes the spin and is usually as large or larger. The real moments on plutonium, and their order, may be quite different, or they may vanish. With five 5f electrons plutonium's real moment is about 1 μB at most, and with six it is zero, so a larger spin here doesn't mean a larger real moment.", "Plutonium has no stable isotope, so this crystal is radioactive.", "r²SCAN+rVV10 can choose the wrong magnetic order, or give one to a crystal that really has none."], "caution": "Some of these results are doubtful; see the notes after them.", "structure": {"cell": {"a": 4.28, "b": 14.496, "c": 11.145}, "sites": [["K", "4c", 0, 0.2518, 0.25], ["Hg", "4c", 0, 0.5439, 0.25], ["Pu", "4a", 0, 0, 0], ["Se", "4c", 0, 0.9255, 0.25], ["Se", "8f", 0, 0.3653, 0.5494]], "relaxed_in": "r²SCAN+rVV10", "before_relaxation": {"source": "a calculated one from the Alexandria database", "space_group": "Cmcm", "cell": {"a": 4.323, "b": 14.984, "c": 11.165}, "sites": [["K", "4c", 0, 0.2522, 0.25], ["Hg", "4c", 0, 0.5422, 0.25], ["Pu", "4a", 0, 0, 0], ["Se", "4c", 0, 0.9274, 0.25], ["Se", "8f", 0, 0.3706, 0.546]]}}, "values": {"formation_energy_eV_per_atom": -1.295, "energy_above_hull_meV_per_atom": 14, "cohesive_energy_eV_per_atom": 3.54, "band_gap_eV": 0.57, "gap_is_direct": false, "least_direct_gap_eV": 0.7, "density_g_per_cm3": 6.92, "volume_Å3_per_atom": 28.81, "magnetic_order": "ferromagnetic", "kind_of_order_is_decided_in_this_method": false, "net_moment_μB_per_formula_unit": 5.0, "formation_energy_with_spin_orbit_eV_per_atom": -1.287, "band_gap_with_spin_orbit_eV": 0.57, "dimensions_of_bonding": 3, "is_polar": false, "nearest_neighbours_Å": {"Hg–Se": 2.59, "Pu–Se": 2.95, "K–Se": 3.3}, "neighbours": {"K": "8 Se (2 at 3.30, 4 at 3.53 and 2 at 3.72 Å) and 2 Hg at 3.70 Å", "Hg": "4 Se (2 at 2.59 and 2 at 2.74 Å) [HgSe₄ tetrahedron, angles 103 to 119°]", "Pu": "6 Se (4 at 2.95 and 2 at 2.99 Å) [PuSe₆ octahedron, angles 86 to 94°]", "Se1": "2 Hg at 2.74 Å, 2 Pu at 2.99 Å and 2 K at 3.30 Å", "Se2": "1 Hg at 2.59 Å, 2 Pu at 2.95 Å and 3 K (2 at 3.53 and 1 at 3.72 Å)"}, "shortest_distances_of_other_pairs_Å": {"Hg–Pu": 3.57}, "lowest_mixture_of_other_formulas": [{"formula": "KPuSe2", "space_group": "R-3m", "share_of_atoms": 0.667, "formation_energy_eV_per_atom": -1.837, "structure_is_from": "Alexandria"}, {"formula": "HgSe", "space_group": "P3_221", "share_of_atoms": 0.333, "formation_energy_eV_per_atom": -0.254, "structure_is_from": "the Materials Project"}], "energy_above_that_mixture_meV_per_atom": 14}, "notes_on_the_results": {"notes": ["Through its 4 Se, Hg shares edges with 4 Pu, and corners with 2 Hg (Hg–Se–Hg 103°). Through its 6 Se, Pu shares edges with 4 Hg and 2 Pu, and corners with 2 Pu (Pu–Se–Pu 138°). That count leaves out K.", "The formation energy is relative to bcc K, solid Hg, distorted δ-Pu (not its usual form, antiferromagnetic in r²SCAN+rVV10, unlike the real metal) and trigonal Se.", "The HgSe in the mixture lies 24 meV per atom below its usual form, which is in space group F-43m (COD 9000047).", "The magnetic order is undecided, since the lowest states are too close to rank with confidence.", "The gap depends on the order: in r²SCAN+rVV10 and on the same k-points, another state, with opposed spins and no net moment, has a gap that is 0.06 eV wider.", "The band gap is indirect, from Γ to the zone-boundary point k = (0.5, 0.5, 0). Both edges of the gap belong to the majority spin. The least direct gap within one spin lies at Γ. r²SCAN puts the filled 5f levels of plutonium too high and the empty ones too low, so the real gap may be much wider than r²SCAN's. Here k is in the reciprocal axes of the conventional cell.", "Spin–orbit coupling changes the gap by at most a third, and on average narrows the direct gaps by under a third of the least one, so the bands are taken not to be inverted by it."]}, "run_times": {"relaxation_and_ground_state": ["The learned potential PET-OMat, first guess at the structure, which DFT may not use (12 atoms): 7 s on 4 vCPUs (AMD EPYC).", "r²SCAN+rVV10 single point, 3 runs (12 atoms, spin-polarised): from 70 s (48 k-points, light settings) to 2.2 min (24 k-points) on 4 vCPUs (Intel Xeon), summing to 5.0 min.", "r²SCAN+rVV10 single point, 11 runs (spin-polarised): from 26 s (12 atoms, 48 k-points, light settings) to 2.1 min (24 atoms, 60 k-points) on 16 vCPUs (Intel Xeon), summing to 12 min.", "r²SCAN+rVV10 relaxation (12 atoms, 81 k-points, spin-polarised, 8 steps): 5.1 min on 16 vCPUs (Intel Xeon).", "r²SCAN+rVV10 single point with band energies, 3 runs (12 atoms, spin-polarised): from 52 s (48 k-points, bands at 15 k-points) to 74 s (120 k-points, bands at 100 k-points) on 16 vCPUs (Intel Xeon), summing to 3.0 min.", "r²SCAN+rVV10+SOC single point with band energies, 2 runs (12 atoms, 48 k-points): 8.2 min (bands at 15 k-points) and 13 min (with a search for the band edges over many further k-points) on 16 vCPUs (Intel Xeon).", "Together these used 11 vCPU-hours."]}}